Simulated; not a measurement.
{"formula": "SrBiSe3", "space_group": "P2_12_12_1", "property": "refractive index and optical absorption", "method": {"name": "r²SCAN+rVV10 by independent particles, moved to HSE06's gap, without excitons, local fields, phonons or spin–orbit coupling", "program": "dft", "known_error": "In our test on PbTe, whose gap spin–orbit coupling nearly closes, this method falsely made it a solar cell of 28% efficiency."}, "notes": ["The onsets share the error of HSE06's gap. In our tests on 56 compounds of Tl, Pb or Bi, HSE06 without spin–orbit coupling missed the measured gap by 0.5 eV on average, and was usually too wide.", "The remaining notes are on the crystal's structure and ground state.", "The ground state's band edges weren't searched for again with spin–orbit coupling, so its gap with that may be too wide. The ground state's two gaps alone don't show whether spin–orbit coupling has inverted the bands.", "Without spin–orbit coupling, the gap in r²SCAN+rVV10 of a compound of Pb, Bi or Po can be far wider than the real one, as it is in PbTe and Bi₂Te₃.", "With spin–orbit coupling a gap in r²SCAN+rVV10 is usually too narrow, unless the bands are inverted, so it needn't be nearer the real one than the gap without."], "caution": "Some of these results are doubtful; see the notes after them.", "values": {"refractive_index_at_long_wavelengths": 3.47, "electronic_permittivity": 12.0, "refractive_index_at_589_nm": 4.12, "refractive_index_at_589_nm_by_polarisation": {"along a": 4.64, "along b": 3.44, "along c": 4.31}, "birefringence_at_long_wavelengths": 0.745, "birefringence_at_589_nm": 1.197, "abbe_number": null, "onset_of_direct_absorption_at_1_per_μm_eV": 1.15, "onset_above_band_gap_eV": 0.22, "onset_of_direct_absorption_at_10_per_μm_eV": 1.84, "direct_absorption_at_589_nm_per_μm": 28, "efficiency_of_an_ideal_solar_cell_0.5_μm_thick_by_direct_absorption_percent": 25.3}, "structure": {"cell": {"a": 4.228, "b": 15.819, "c": 33.517}, "sites": [["Sr", "4a", 0.1975, 0.0332, 0.0768], ["Sr", "4a", 0.2292, 0.9609, 0.2073], ["Sr", "4a", 0.226, 0.1182, 0.9533], ["Sr", "4a", 0.2403, 0.1866, 0.8266], ["Bi", "4a", 0.228, 0.7997, 0.7722], ["Bi", "4a", 0.2265, 0.7007, 0.8903], ["Bi", "4a", 0.2264, 0.5533, 0.1393], ["Bi", "4a", 0.2271, 0.6296, 0.0153], ["Se", "4a", 0.0989, 0.3061, 0.9079], ["Se", "4a", 0.2019, 0.6368, 0.2763], ["Se", "4a", 0.2056, 0.7576, 0.166], ["Se", "4a", 0.2059, 0.8324, 0.0485], ["Se", "4a", 0.2141, 0.5395, 0.8631], ["Se", "4a", 0.2134, 0.4683, 0.9916], ["Se", "4a", 0.2156, 0.8984, 0.9281], ["Se", "4a", 0.2254, 0.3932, 0.1146], ["Se", "4a", 0.2243, 0.9795, 0.8083], ["Se", "4a", 0.2373, 0.167, 0.1474], ["Se", "4a", 0.2426, 0.639, 0.7405], ["Se", "4a", 0.2551, 0.7724, 0.5364]], "relaxed_in": "r²SCAN+rVV10", "starting_structure": "a calculated one from the Materials Project"}, "ground_state": {"method": "r²SCAN+rVV10", "program": "dft", "energy_above_hull_meV_per_atom": 0, "magnetic_order": "none"}, "notes_on_the_results": {"notes": ["Spin–orbit coupling takes much of r²SCAN+rVV10's gap, so this spectrum, which lacks it, may be far from the real one.", "Every transition is moved up by 0.24 eV, which makes the least direct gap 0.94 eV, as in HSE06. That is also its band gap.", "The transition across r²SCAN+rVV10's least direct gap, at Γ, is weak: its Kane energy 2|p|²/m is 0.32 eV, as a mean over polarisations (0.01 along a, 0.00 along b and 0.94 along c). That is summed over the 2 transitions within about 0.03 eV of the lowest. The first transition at that point whose mean Kane energy is 1 eV or more lies 0.93 eV higher.", "Some polarisation reaches 1 per μm at 0.98 eV, and at 1.62 eV all of them do, a spread of 0.64 eV. By axis, it is first reached at 1.32 eV along a, 1.62 eV along b and 0.98 eV along c. In between, the strongest absorption falls back to 1.1 per μm, at 1.08 eV.", "Up to 8 eV, the mean ε₂, smoothed by 0.1 eV, has peaks of 18 at 2.7 eV and 6.7 at 6.5 eV.", "Light of 589 nm lies above the direct gap, so the index there is the real part of a complex one, which we haven't tested and which can change fast with the wavelength. The mean index doesn't rise from 656 nm to 486, where it is 4.77 and 4.07, so it has no Abbe number.", "Sunlight (AM1.5G) offers 51.6 mA/cm² above the band gap of 0.94 eV, of which a film 500 nm thick on a mirror, with no reflection at its front, absorbs 42.7. With only the radiative loss of a perfect absorber with that gap, a film's efficiency would be 25.3%.", "Local fields, which are strong in a molecule or a molecular ion, would lower the index most along its bonds, and can halve the birefringence. With Bi, spin–orbit coupling could lower the edge by anything from almost nothing to about 1.2 eV, and no value from this spectrum is corrected for that. If p, d or f levels of Bi form a band edge, spin–orbit coupling mixes them, which can brighten a weak or forbidden transition, though not one that parity forbids, and can shrink the spread between polarisations."]}, "run_times": {"this_property": ["HSE06 single point with band energies (80 atoms, 4 k-points, bands at 2 k-points): 11 min on 32 vCPUs (Intel Xeon).", "r²SCAN+rVV10 single point with independent-particle optics (80 atoms, 20 k-points, 10-point k-mesh for the optics, 1,059 bands, k·p interpolation between the k-points): 12 min on 16 vCPUs (Intel Xeon).", "r²SCAN+rVV10 single point with independent-particle optics (80 atoms, 20 k-points, 1 k-point for the optics, 201 empty bands): 17 min on 16 vCPUs (Intel Xeon).", "Together these used 13 vCPU-hours."]}}